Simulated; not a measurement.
{"formula": "LaAu12Al6", "space_group": "R-3m", "property": "plasma frequency and Fermi velocity", "method": {"name": "r²SCAN", "program": "The DFT code and BoltzTraP2 26.3.1", "known_error": "In our tests on 28 metals, its plasma frequencies missed the measured ones by 13% in the median and were mostly too high, most of all in the magnets Fe and FeSn, at 1.7 and 2.6 times the measured."}, "notes": ["BoltzTraP2 interpolated the bands from 1335 irreducible k-points. The sums over the Fermi surface are at 300 K, without spin–orbit coupling. The plasma frequency is Drude's, unscreened. All electrons are taken to have one mean free path λ, which isn't calculated. Correlations that make electrons heavier are left out."], "values": {"plasma_frequency_eV": 4.57, "rms_fermi_velocity_1e5_m_per_s": 8.01, "resistivity_times_mean_free_path_1e-16_ohm_m2": 20.2, "lowest_plasma_frequency_eV": 4.28, "highest_plasma_frequency_eV": 5.1, "resistivity_times_mean_free_path_along_best_axis_1e-16_ohm_m2": 16.4, "resistivity_times_mean_free_path_along_worst_axis_1e-16_ohm_m2": 22.8}, "structure": {"cell": {"a": 11.802, "c": 8.811}, "sites": [["La", "3a", 0, 0, 0], ["Au", "18g", 0.3809, 0, 0.5], ["Au", "18h", 0.0843, 0.9157, 0.3006], ["Al", "18h", 0.1375, 0.8625, 0.5843]], "relaxed_in": "r²SCAN", "starting_structure": "a calculated one from the Alexandria database"}, "ground_state": {"method": "r²SCAN", "program": "dft", "energy_above_hull_meV_per_atom": 73, "magnetic_order": "none"}, "notes_on_the_results": {"notes": ["The plasma frequency is 4.28 eV in the ab plane and 5.10 along c, with a root mean square of 4.57. On their own k-mesh, these sums have 0.23 states per eV and atom at the Fermi level.", "The resistivity times λ is 22.8 × 10⁻¹⁶ Ω m² in the ab plane and 16.4 along c, with a harmonic mean of 20.2."]}, "run_times": {"this_property": ["r²SCAN single point with band energies, 10 runs (19 atoms, 175 k-points): from 17 s (bands at 34 k-points) to 2.3 min (bands at 667 k-points) on 16 vCPUs (Intel Xeon), summing to 13 min.", "BoltzTraP2, band interpolation and Boltzmann transport, 5 runs (19 atoms): from 6 s (7 bands, 190 irreducible k-points) to 13 s (8 bands, 1,335 irreducible k-points) on 4 vCPUs (AMD EPYC), summing to 42 s.", "Together these used 3.4 vCPU-hours."]}}